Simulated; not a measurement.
{"material": "amorphous P₁₃S₆₃Se₂₄", "family": "infrared chalcogenide glasses", "design": {"base": "S", "second": "P", "second_percent": 13, "third": "Se", "third_percent": 24, "fourth": null, "fourth_percent": 0}, "nominal_atomic_percent": {"P": 13.0, "S": 63.0, "Se": 24.0}, "method": "One cell of this glass, which learned potentials quenched from the melt and DFT then relaxed. One cell's values scatter about the glass's. The melts were cooled under a load, which was chosen to bring six trial glasses near their measured densities. So fast a quench leaves more disorder than a real glass has, and the composition may really crystallise or unmix. VASP then calculated the cells in r²SCAN+rVV10 at one k-point, without spin. A cell counts as relaxed if no force is over 0.15 eV/Å. A learned potential proposes how the ions follow a strain or a field, and directions in which it slides are pinned. That can leave one cell's modulus a fifth too high. The moduli are Voigt's averages, an upper bound. Neighbours are counted within 0.4 Å of the sum of their covalent radii but not across four-membered rings, and their means are over the atoms. The mean bond length averages each kind of bond's median. The formation energy is from the elements' crystals and molecules, whose runs had their own cutoff and k-meshes, with no correction. The electrons' responses are plain r²SCAN's. The spectrum is of independent electrons on a finer mesh, with the empty bands raised by HSE06's shift. Tauc's line is fitted where α is 100,000 to 400,000 per cm. The index is at 1550 nm, from that spectrum alone. The index leaves out the defects' absorption, below the Tauc gap or under 0.25 eV in r²SCAN. A nearly gapless cell's index can be a fifth from the others'.", "check_against_measurements": {"summary": "Against measurements on chalcogenide films and glasses, this method's mean error, and its root-mean-square error in a change, were: density 3% low and 4% (32 cases, and 1 with no value); Young's modulus 14% low and 20% (32 cases); index 7% high and 11% (18 cases); dielectric constant κ 4% high and 24% (8 cases, and 2 with no value); Tauc gap 22% low and 29% (27 cases). Over amorphous materials of all sorts, they were 1% high and 2% for 50 bond lengths, and 1% high and 13% for 53 coordination numbers. Between like materials the Tauc gap did no better than predicting no change. There were too few cases to judge dielectric constant κ. No formation energy or thermal conductivity was compared.", "properties": {"density": {"bar": "met", "least_change_taken_as_resolved": "10%"}, "Young's modulus": {"bar": "missed, with an error in a change of 20%, against a bar of 13% and 44% for predicting no change", "least_change_taken_as_resolved": "22%"}, "refractive index": {"bar": "missed, with an error in a change of 11%, against a bar of 3.5% and 22% for predicting no change", "least_change_taken_as_resolved": "13%"}, "mean bond length": {"bar": "missed, with an error in a change of 2.7% among films, against a bar of 2% and 22% for predicting no change", "least_change_taken_as_resolved": "4%"}, "mean coordination number": {"bar": "missed, with an error in a change of 13% (15% among films), against a bar of 10% and 69% for predicting no change", "least_change_taken_as_resolved": "17%"}}, "failed": {"Tauc gap, between like materials": "an error in a change of 29%, against a bar of 9% and 24% for predicting no change"}}, "atoms_in_the_cell": {"P": 14, "S": 64, "Se": 24}, "density_g_per_cm3": 2.615, "youngs_modulus_gpa": 12.606, "mean_coordination": 2.118, "mean_bond_length_angstrom": 2.152, "formation_energy_ev_per_atom": 0.024, "refractive_index": 2.279, "tauc_gap_ev": 2.061, "bulk_modulus_gpa": 9.618, "shear_modulus_gpa": 4.918, "hse06_gap_between_levels_at_gamma_ev": 0.293, "failures": ["It gave no response to a field. Its gap in r²SCAN is under 0.25 eV, which is too narrow for a finite field."], "structure_from_the_learned_potential": {"cubic_cell_side_angstrom": 14.292, "positions_angstrom": {"P": [[3.374, 8.115, 0.821], [0.288, 1.381, 2.498], [0.339, 4.61, 3.78], [9.924, 5.612, 5.669], [11.561, 5.485, 2.716], [11.191, 2.748, 10.188], [5.536, 7.631, 11.645], [2.417, 8.105, 6.48], [7.292, 10.429, 6.785], [1.466, 12.982, 4.015], [8.132, 3.325, 0.303], [13.42, 8.084, 11.513], [2.48, 4.858, 7.089], [9.988, 12.021, 5.68]], "S": [[9.16, 1.787, 14.013], [5.698, 13.758, 11.104], [1.554, 13.224, 9.855], [2.038, 5.967, 4.001], [8.829, 1.72, 3.369], [12.631, 4.07, 10.952], [11.418, 0.875, 11.225], [3.073, 11.383, 0.396], [4.764, 12.352, 1.347], [6.316, 12.073, 0.156], [8.595, 6.517, 4.523], [9.492, 11.978, 11.354], [9.364, 5.116, 0.282], [8.226, 14.108, 2.907], [2.015, 1.463, 13.418], [14.281, 11.85, 3.545], [3.435, 5.736, 9.954], [7.485, 7.212, 12.435], [1.216, 6.483, 7.23], [4.933, 2.221, 6.444], [1.982, 12.83, 11.804], [4.3, 5.386, 8.026], [4.207, 8.967, 2.644], [5.719, 9.481, 6.225], [13.905, 1.034, 4.499], [1.47, 3.301, 7.613], [13.586, 6.009, 2.518], [7.837, 12.07, 5.592], [5.27, 7.385, 3.381], [8.626, 9.814, 14.147], [9.016, 9.209, 6.689], [0.201, 9.72, 8.289], [0.441, 7.022, 10.601], [7.081, 1.075, 10.961], [10.9, 7.178, 9.715], [11.946, 8.564, 1.339], [6.576, 4.08, 13.642], [11.113, 4.284, 4.29], [7.004, 10.183, 0.955], [3.216, 11.946, 4.57], [1.22, 0.239, 5.494], [11.684, 2.249, 8.155], [11.514, 13.891, 9.619], [12.935, 0.666, 8.537], [11.793, 8.905, 10.349], [8.116, 9.222, 12.232], [11.227, 4.521, 0.865], [11.203, 8.119, 13.797], [11.294, 12.536, 2.602], [4.412, 6.34, 0.514], [3.291, 4.791, 5.082], [4.801, 13.708, 9.312], [13.034, 1.237, 1.36], [7.844, 0.815, 7.595], [5.888, 8.161, 9.621], [11.409, 7.075, 6.235], [9.544, 3.7, 10.421], [9.375, 4.434, 7.08], [4.946, 5.558, 11.263], [6.866, 2.423, 7.747], [10.827, 13.712, 5.955], [10.334, 10.673, 7.278], [12.536, 6.822, 12.934], [14.253, 10.599, 6.483]], "Se": [[2.92, 0.613, 9.372], [1.524, 3.292, 2.339], [5.34, 10.304, 9.653], [1.329, 7.678, 0.712], [14.228, 9.925, 12.59], [4.112, 13.002, 6.266], [0.401, 3.271, 10.836], [0.846, 3.274, 13.172], [7.322, 11.273, 8.952], [10.468, 7.483, 2.781], [3.958, 9.743, 13.544], [5.349, 0.538, 5.237], [10.634, 10.828, 3.802], [12.197, 6.307, 8.129], [5.988, 2.62, 10.017], [11.024, 11.931, 12.799], [0.84, 9.025, 5.112], [7.37, 3.098, 2.477], [13.015, 11.61, 11.498], [9.607, 13.28, 1.391], [2.107, 0.004, 2.271], [0.628, 14.017, 13.078], [2.43, 9.552, 8.208], [6.344, 6.701, 1.566]]}}, "structure_relaxed_by_dft": {"cubic_cell_side_angstrom": 14.064, "positions_angstrom": {"P": [[3.094, 8.076, 0.603], [0.319, 1.153, 2.135], [0.197, 4.297, 3.751], [9.708, 5.599, 5.909], [11.124, 5.225, 2.895], [11.284, 2.927, 10.19], [5.346, 7.353, 11.542], [2.264, 7.983, 6.351], [7.277, 10.212, 6.909], [1.499, 12.571, 3.733], [7.734, 2.98, 0.404], [13.234, 8.152, 11.639], [2.519, 4.689, 6.833], [9.923, 11.787, 5.736]], "S": [[8.826, 1.516, 13.827], [5.992, 0.027, 11.067], [1.769, 13.405, 9.213], [1.779, 5.788, 3.859], [8.522, 1.398, 3.429], [12.895, 4.175, 10.739], [11.625, 1.016, 11.098], [2.875, 11.33, 14.051], [4.656, 12.417, 0.688], [6.203, 11.752, 13.741], [8.258, 6.298, 4.759], [9.35, 12.296, 11.397], [8.877, 4.82, 0.506], [7.977, 13.553, 2.973], [2.386, 1.395, 13.069], [0.191, 11.365, 3.015], [3.284, 5.619, 9.665], [7.301, 6.762, 12.217], [1.198, 6.255, 7.138], [4.972, 2.26, 5.911], [1.992, 12.693, 11.095], [4.294, 5.29, 7.797], [3.806, 9.156, 2.341], [5.657, 9.344, 6.366], [13.453, 0.66, 3.97], [1.582, 3.059, 7.287], [13.14, 5.723, 2.588], [7.777, 11.883, 5.722], [4.673, 7.62, 3.367], [8.396, 9.405, 13.993], [8.981, 8.991, 6.728], [0.136, 9.894, 8.149], [0.586, 7.342, 10.621], [7.401, 1.478, 10.496], [10.84, 7.328, 9.66], [11.611, 8.27, 1.55], [6.128, 3.711, 13.591], [10.731, 4.078, 4.53], [6.685, 9.957, 0.778], [3.188, 11.643, 4.568], [0.929, 0.019, 5.17], [11.446, 2.524, 8.089], [11.804, 13.862, 9.426], [12.902, 1.071, 8.268], [11.659, 9.034, 10.438], [8.062, 8.668, 12.069], [10.781, 4.312, 1.029], [10.875, 7.79, 13.767], [11.09, 12.158, 2.572], [4.139, 6.255, 0.567], [3.248, 4.758, 4.803], [5.202, 13.467, 9.316], [12.998, 0.979, 0.8], [7.859, 0.881, 7.176], [5.665, 7.963, 9.556], [11.313, 7.063, 6.129], [9.756, 3.931, 10.769], [9.267, 4.752, 7.573], [4.594, 5.325, 11.139], [6.942, 2.529, 7.186], [10.815, 13.463, 5.938], [10.271, 10.464, 7.356], [12.29, 6.675, 12.819], [13.966, 10.551, 6.27]], "Se": [[3.492, 0.772, 8.903], [1.401, 3.155, 2.192], [5.327, 10.162, 9.723], [1.064, 7.488, 0.473], [13.835, 9.851, 13.114], [3.577, 12.914, 6.337], [0.835, 3.32, 10.482], [1.409, 3.323, 12.787], [7.432, 10.93, 9.155], [10.067, 7.257, 2.976], [3.693, 9.595, 13.014], [5.13, 0.336, 5.119], [10.511, 10.509, 3.89], [12.182, 6.531, 8.07], [6.267, 3.005, 9.547], [10.667, 11.531, 12.791], [0.464, 8.713, 5.123], [6.953, 2.661, 2.542], [12.857, 11.635, 11.845], [9.273, 12.661, 1.425], [2.265, 13.991, 2.104], [0.82, 13.932, 12.524], [2.356, 9.479, 8.017], [5.94, 6.715, 1.786]]}}, "run_times": ["melt and quench on a learned NEP in LAMMPS, and an anneal on PET-MAD-S 1.6, 6 runs (98 to 105 atoms): 1,121 to 1,581 s each on 4 vCPUs (AMD EPYC).", "r²SCAN+rVV10 relaxation in VASP, 6 runs (98 to 105 atoms): 904 to 3,786 s each on 16 vCPUs (AMD EPYC, Intel Xeon).", "r²SCAN response to a field in VASP, with no result, 2 runs: 90 to 100 s each on 16 vCPUs (AMD EPYC).", "r²SCAN+rVV10 elastic constants in VASP, 6 runs (98 to 105 atoms): 814 to 1,979 s each on 16 vCPUs (AMD EPYC, Intel Xeon).", "HSE06 levels in VASP, 4 runs (98 to 105 atoms): 146 to 296 s each on 16 vCPUs (AMD EPYC, Intel Xeon).", "r²SCAN optical spectrum in VASP, 4 runs (98 to 105 atoms): 468 to 715 s each on 16 vCPUs (Intel Xeon).", "r²SCAN response to a field in VASP, 2 runs (98 atoms): 2,153 to 2,815 s each on 16 vCPUs (AMD EPYC).", "r²SCAN+rVV10 force constants in VASP, 2 runs (98 atoms): 542 to 834 s each on 16 vCPUs (AMD EPYC)."]}